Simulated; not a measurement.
{"material": "amorphous Ge₄₇Sb₁₉Se₃₄", "nominal_atomic_percent": {"Ge": 47.0, "Sb": 19.0, "Se": 34.0}, "how_its_cells_were_made": "A learned potential (a NEP) cooled 6 melts of about 100 atoms (starting temperature 1200 K) at 0.7 K/ps, under 0.3 GPa, and another, PET-MAD, annealed them. VASP, in r²SCAN+rVV10 without spin, then relaxed each glass's atoms and volume at 0 K. The melts were cooled under a load, which was chosen to bring six trial glasses near their measured densities. So fast a quench leaves more disorder than a real glass has, and the composition may really crystallise or unmix.", "cell": "Number 1 of 6. One cell's values scatter about the glass's.", "atoms_in_the_cell": {"Ge": 46, "Sb": 18, "Se": 33}, "structure": {"method": "A learned potential's quench, last relaxed in r²SCAN+rVV10 by our DFT code.", "cubic_cell_side_angstrom": 13.871, "positions_angstrom": {"Ge": [[5.1, 6.78, 4.53], [8.2, 2.09, 5.58], [11.53, 12.4, 8.04], [8.71, 12.98, 2.95], [5.22, 10.18, 4.61], [4.38, 5.27, 12.72], [2.2, 8.7, 4.32], [11.85, 9.82, 11.19], [10.17, 4.38, 1.9], [7.15, 5.59, 8.07], [10.5, 10.41, 9.18], [5.14, 2.14, 3.52], [3.13, 2.18, 13.74], [11.43, 12.05, 5.62], [9.24, 3.84, 10.52], [3.09, 0.05, 10.53], [0.16, 12.8, 7.97], [1.36, 1.99, 2.88], [4.48, 1.66, 11.76], [4.51, 8.71, 1.61], [13.68, 8.35, 8.1], [1.01, 0.74, 9.32], [7.14, 12.39, 12.65], [12.53, 10.08, 2.8], [6.44, 13.37, 2.28], [0.78, 2.94, 13.39], [11.79, 0.09, 4.08], [13.21, 1.89, 10.7], [4.52, 0.25, 8.49], [8.04, 11.02, 9.53], [11.12, 8.93, 13.37], [6.87, 0.87, 11.85], [4.85, 3.9, 10.65], [11.55, 6.87, 8.52], [2.17, 8.2, 11.57], [9.87, 6.21, 10.32], [10.99, 2.26, 9.63], [9.67, 1.25, 3.66], [2.46, 4.13, 9.92], [1.87, 2.63, 8.03], [0.03, 1.06, 4.78], [3.02, 6.19, 8.72], [9.73, 4.09, 5.76], [10.2, 6.74, 12.74], [9.92, 12.05, 1.08], [8.0, 5.87, 13.47]], "Sb": [[11.68, 4.08, 7.65], [12.39, 12.57, 1.81], [0.15, 4.37, 11.23], [7.26, 13.7, 9.32], [0.23, 3.48, 6.07], [1.33, 12.67, 5.55], [9.03, 9.58, 0.94], [6.56, 11.77, 6.37], [9.83, 0.59, 7.96], [13.52, 8.64, 0.75], [0.86, 11.19, 0.04], [13.45, 7.68, 10.86], [13.46, 10.32, 5.29], [13.36, 11.97, 11.46], [3.81, 11.32, 10.24], [10.24, 8.8, 3.38], [9.11, 11.08, 4.75], [1.11, 10.76, 9.41]], "Se": [[3.06, 10.14, 12.72], [4.87, 5.41, 7.31], [6.54, 8.67, 3.29], [4.01, 12.01, 7.45], [1.42, 6.81, 7.03], [2.32, 6.46, 13.17], [7.92, 3.62, 12.53], [4.09, 4.11, 0.92], [5.05, 13.71, 4.22], [5.93, 7.05, 13.31], [6.19, 1.69, 1.41], [0.17, 3.71, 1.7], [10.26, 8.72, 7.51], [2.5, 0.47, 1.45], [10.02, 2.09, 1.44], [7.73, 3.35, 8.69], [3.86, 1.87, 6.9], [3.16, 6.91, 2.84], [7.17, 10.2, 11.6], [6.86, 9.71, 7.9], [11.25, 4.84, 3.99], [3.39, 10.72, 3.13], [11.53, 5.1, 0.02], [4.07, 8.66, 6.07], [5.76, 11.72, 0.69], [6.54, 3.65, 4.63], [3.09, 3.28, 3.97], [8.48, 6.15, 6.16], [3.98, 7.95, 9.99], [7.6, 7.0, 9.94], [8.1, 5.53, 1.94], [13.06, 1.18, 12.96], [9.53, 12.94, 12.81]]}}, "density": {"method": "The volume that VASP's r²SCAN+rVV10 gave after the learned potential's quench.", "known_error": "It was about 4% under the measured density in 32 chalcogenide glasses and films.", "g_per_cm3": 5.06}, "thermal_conductivity": {"method": "Calculated by the harmonic theory of Allen and Feldman, in r²SCAN+rVV10 without spin, by our plane-wave PAW DFT code. That relaxed the cell's atoms again at its volume, to 0.003 eV/Å, and found its force constants by perturbation theory, at 300 eV and Γ. They were interpolated to 4×4×4 wavevectors. The long-ranged forces of the Born charges are left out in this cell, and the levels there are smeared by 0.05 eV. A mode's diffusivity sums its couplings to the others by the heat flux, and we gave that sum's delta function a Gaussian's standard deviation of 0.44 meV, which is four spacings of the lower half of the modes. The modes have Bose–Einstein statistics, and the structure is frozen at every temperature. Anharmonicity, the long free paths of sound waves, any electrons' heat and a film's interfaces are left out.", "known_error": "It usually reads low, and it failed its check on changes. For about 35 chalcogenide glasses and films at room temperature, it gave a median of about 0.75 of the measured value, and 0.6 to 1.15 for eight in ten. Most bulk selenides read about 0.7, as did Ge₂Sb₂Te₅, the best-measured film, while one laboratory's films and two Te-rich glasses mostly read high. It followed the changes among bulk Ge–Ga–Se glasses, but among like tellurides it did worse than assuming none. Other temperatures are unchecked, and many such glasses soften or crystallise below 600 K.", "at_300_k_w_per_m_k": 0.173, "along_x_y_and_z_at_300_k_w_per_m_k": [0.18, 0.147, 0.193], "by_temperature_w_per_m_k": {"100 K": 0.155, "150 K": 0.165, "200 K": 0.17, "250 K": 0.172, "300 K": 0.173, "400 K": 0.175, "500 K": 0.175, "600 K": 0.175}, "notes_on_the_results": {"cautions": ["Its response to a field was very uneven, or off by over 10% by the program's estimate, so it was run again without the field."]}}, "run_times": ["r²SCAN+rVV10 relaxation, perturbation theory with a field and Allen–Feldman sums in our DFT code (97 atoms): 928 s on 16 vCPUs (AMD EPYC).", "r²SCAN+rVV10 relaxation, perturbation theory and Allen–Feldman sums in our DFT code (97 atoms): 756 s on 16 vCPUs (AMD EPYC)."]}